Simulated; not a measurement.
{"property": "core-level binding energies and their shifts (XPS)", "surface": "Si(100)-(2×1), with one NH₂ and one H on each dimer, and every NH₂ on the same side of the row", "species": "SiF4 (silicon tetrafluoride), adsorbed whole. Its Si is bonded to 1 N of the surface. It accepts 1 hydrogen bond.", "structure_from": "r²SCAN+rVV10 in our DFT code relaxed it, after a search with a learned potential. It's the lowest structure found in which the adsorbate stays whole, and its reactions, which may lead lower, weren't searched for. In that functional it lies at -0.66 eV from the clean slab and the free adsorbate.", "series": ["Core levels after adsorption of the compounds SiX4 on Si(100)-(2×1), with one NH₂ and one H on each dimer, and every NH₂ on the same side of the row, changing the ligands", "Core levels after adsorption of SiF4 on Si(100), changing how the surface is ended"], "slab": "The slab was cut from the bulk crystal, with 7 atomic layers and an H-capped back. The lowest 2 layers and their H are held. The top's arrangement is the lowest in DFT of several that annealing with the learned potential PET-MAD-S proposed. Here its cell has 57 Si, 28 H, 4 N and 4 F in all, on 1.18 nm², which makes 0.85 of the added species per nm².", "definition": "A binding energy is the energy that takes one electron out of that atom's core shell, with the other electrons relaxed and the nuclei held, as in the main line of an X-ray photoelectron spectrum (XPS). It counts from the clean face's vacuum level, with the substrate's own lines held where they are on the clean face, as spectra are aligned in practice. A measured spectrum counts from the sample's Fermi level, and so lies several eV lower, so it's the distances between the lines here, the substrate's included, that compare with one. A shift is this line less the other, so that a positive one is a higher binding energy. Its initial-state part is the change in the depth of the shell's Kohn–Sham level without a hole, and its final-state part is the rest, which is negative where the hole is better screened. Satellites, multiplets and vibrations are left out.", "method": "Plane-wave PAW DFT in VASP 6.6.1, in r²SCAN, HSE06 and PBEsol, all on that one structure, with a cutoff of 450 eV, real-space projectors, Gaussian smearing of 0.05 eV, a shifted 2×2 mesh, and the Coulomb kernel cut off across the vacuum. The PAW files are Si_GW, H, N_GW and F. Each energy is the difference of two self-consistent total energies, with and without the hole (ΔSCF). The hole is spherical and has no spin, and the rest of the core is frozen. The runs have no spin. The electron leaves the slab. Our own classical correction turns the thin slab, with a hole in every cell, into a thick solid with one hole. It treats the hole as a charge in a layered dielectric (after Komsa and Pasquarello, Phys. Rev. Lett. 110, 095505, 2013), whose permittivity is the slab's own answer to a field in r²SCAN. With a hole the bands' fillings are held, with few or no empty bands, so VASP's warnings of too few bands and of their order are expected. The energy is minimised until a step gains under 3 meV, or for at most 16 steps (twice, if those still gain over 30), in PBEsol from the ground state's orbitals, and then in each other functional from the last one's. That aims at the state which grows out of the ground state, though where the hole pulls an empty level down, electrons can drift into it. HSE06 took one point of that mesh, plus r²SCAN's change from there to the whole mesh. Charges are Bader's, from critic2, and count the hole's own. They're only a rough guide to a shift, since a hole makes its atom's basin swell, and the border between two atoms of one element moves easily. So a species' gain of Bader electrons overstates what the hole draws from the slab, most of all where its atom is bonded to the surface. A bond here is a distance within about 0.4 Å of the sum of two covalent radii.", "scale": "The calculation gives only differences, so each functional is made to match one measured line of each element, which no shift depends on: Si 2p3/2 at 107.1 eV in SiH4 gas (our estimate from the 107.3 eV that Ozaki et al., 2016 give for Si 2p, which we take for the doublet's centre); F 1s at 694.31 eV in HF gas (as given by Beach, 1985); N 1s at 405.52 eV in NH3 gas (as given by Jana and Herbert, 2023).", "known_errors": "Our lab check was on bare and ended faces of Si, Ge, diamond and SiC, small organic molecules on Si and Ge, and bare III–V faces. r²SCAN missed 31 measured shifts between two lines of one element in one sample by 0.12 eV on average, or 25% of their mean size (HSE06 by 0.12 eV and PBEsol by 0.14 eV), and by 0.6 at most, and had the right sign in 24 of the 25 of 0.2 eV or more. It missed 6 distances between lines of unlike elements by 0.17 eV on average, or 0.06% (HSE06 by 0.16 eV and PBEsol by 0.24 eV), and by 0.3 at most. In a change of those from one species or surface to another it missed by 0.23 eV, or 25% of the changes' mean size. That met our own marks. It had no case like this one, with such a species on this sort of substrate, so these values' errors may be larger. On the molecules by which we chose the PAW files, r²SCAN's shifts differed on average from those of all-electron PySCF, whose whole core relaxes, by 0.18 eV for Si (7%; 6 molecules; 0.11 eV in the final-state part alone), 0.03 eV for F (3%; 8 molecules; 0.01 eV in the final-state part alone) and 0.04 eV for N (1%; 8 molecules; 0.02 eV in the final-state part alone). In tests on a few insulators and semiconductors, a line moved by 0.03 eV on average and 0.16 at most with the holes twice as far apart, at the same coverage (21 holes, in PBEsol); by 0.03 eV on average and 0.10 at most with a thicker slab (9 holes, in PBEsol); by 0.01 eV on average and 0.08 at most with a finer k-mesh (15 holes, in PBEsol); by 0.03 eV on average and 0.13 at most with a cutoff of 600 eV and exact projectors (9 holes, in r²SCAN). No shift of a surface species from a free molecule was checked against measurements, and such a one also has the error of the face's vacuum level. The lines are for this coverage, and include the field of the species in the other cells. In three PBEsol tests outside metals, a quarter of the coverage moved a line by 0.14 to 0.37 eV, or 14 to 27% of the species' change to the vacuum level. A line also depends on its structure: bonds 0.02 Å shorter moved one molecule's Hf 4f by 0.22 eV.", "substrate": {"about": "Its own lines are of a hole on one atom near the clean slab's middle, which is only 6 Å under its outermost atoms, moved by their initial-state shifts to the mean of that element's atoms there.", "binding_energy_eV": {"Si 2p3/2": {"r²SCAN": 103.25, "HSE06": 103.36, "PBEsol": 103.39}}, "standard_deviation_of_those_atoms'_levels_in_r²SCAN_eV": {"Si": 0.16}, "electronic_permittivity_in_the_slab's_middle_in_r²SCAN": 11.2, "change_of_the_vacuum_level_from_the_clean_face's_in_r²SCAN_eV": 0.59}, "lines": [{"line": "Si 2p3/2", "atom": "Si1", "which_is": "Si in SiF4, bonded to 4 F, and to N of the surface", "atoms_like_it_with_itself": 1, "bond_lengths_ang": {"F": [1.6, 1.61, 1.61, 1.61], "surface N": [2.0]}, "height_over_the_clean_face's_outermost_heavy_atom_ang": 0.9, "binding_energy_eV": {"r²SCAN": 108.26, "HSE06": 108.35, "PBEsol": 107.91}, "shifts": [{"from": "the substrate's own line", "eV": {"r²SCAN": 5.02, "HSE06": 4.99, "PBEsol": 4.53}, "initial-state_part_in_r²SCAN_eV": 2.42, "final-state_part_in_r²SCAN_eV": 2.6}, {"from": "free SiF4's Si bonded to 4 F", "eV": {"r²SCAN": -3.61, "HSE06": -3.62, "PBEsol": -3.68}, "initial-state_part_in_r²SCAN_eV": -1.39, "final-state_part_in_r²SCAN_eV": -2.22}], "in_r²SCAN": {"bader_charge_without_and_with_the_hole_e": [3.26, 3.46], "species'_gain_of_bader_electrons_with_the_hole": 0.31, "correction_for_the_hole's_images_already_included_eV": 2.93}}, {"line": "F 1s", "atom": "F2", "which_is": "F in SiF4, bonded to Si", "atoms_like_it_with_itself": 1, "bond_lengths_ang": {"Si": [1.61]}, "height_over_the_clean_face's_outermost_heavy_atom_ang": 1.6, "binding_energy_eV": {"r²SCAN": 690.12, "HSE06": 690.09, "PBEsol": 690.1}, "shifts": [{"from": "free SiF4's F bonded to Si", "eV": {"r²SCAN": -4.45, "HSE06": -4.47, "PBEsol": -4.43}, "initial-state_part_in_r²SCAN_eV": -2.74, "final-state_part_in_r²SCAN_eV": -1.71}], "in_r²SCAN": {"bader_charge_without_and_with_the_hole_e": [-0.84, -0.01], "species'_gain_of_bader_electrons_with_the_hole": 0.1, "correction_for_the_hole's_images_already_included_eV": 3.09}}, {"line": "F 1s", "atom": "F3", "which_is": "F in SiF4, bonded to Si", "atoms_like_it_with_itself": 3, "bond_lengths_ang": {"Si": [1.61]}, "height_over_the_clean_face's_outermost_heavy_atom_ang": 0.1, "binding_energy_eV": {"r²SCAN": 690.74, "HSE06": 690.69, "PBEsol": 690.63}, "shifts": [{"from": "free SiF4's F bonded to Si", "eV": {"r²SCAN": -3.83, "HSE06": -3.86, "PBEsol": -3.9}, "initial-state_part_in_r²SCAN_eV": -1.61, "final-state_part_in_r²SCAN_eV": -2.22}], "in_r²SCAN": {"bader_charge_without_and_with_the_hole_e": [-0.85, -0.03], "species'_gain_of_bader_electrons_with_the_hole": 0.12, "range_of_the_like_atoms'_initial-state_shifts_from_this_one_eV": [-0.28, 0.02], "correction_for_the_hole's_images_already_included_eV": 2.81}}, {"line": "N 1s", "atom": "N4", "which_is": "surface N bonded to 2 H and Si, and to Si of the species", "atoms_like_it_with_itself": 1, "bond_lengths_ang": {"H": [1.02, 1.03], "Si": [1.84], "species Si": [2.0]}, "height_over_the_clean_face's_outermost_heavy_atom_ang": 0.1, "binding_energy_eV": {"r²SCAN": 403.84, "HSE06": 403.92, "PBEsol": 403.78}, "in_r²SCAN": {"bader_charge_without_and_with_the_hole_e": [-1.66, -1.47], "correction_for_the_hole's_images_already_included_eV": 2.7}}], "agreement_of_the_functionals": {"shifts_whose_sign_they_agree_on": 4, "shifts_whose_sign_they_disagree_on": 0, "their_mean_span": "0.17 eV, or 4% of the shifts' mean size"}, "clean_face's_top_atoms'_binding_energies_in_r²SCAN_eV": ["N bonded to 2 H and Si, 0.0 Å deep: 402.50", "Si bonded to N and 3 Si, 1.7 Å deep: 103.94", "Si bonded to H and 3 Si, 1.7 Å deep: 103.53", "Si bonded to 4 Si, 2.9 Å deep: 103.11"], "structure": {"about": "In Å, with z along the outward normal. The atoms with lines are numbered, and the rest of the species and the slab's nearest atoms follow.", "cell_ang": [[10.872, 0.0, 0.0], [0.0, 10.872, 0.0], [0.0, 0.0, 23.0]], "atoms": ["Si1 0.00 0.00 0.00", "F2 -0.94 1.08 0.74", "F3 -1.19 -0.72 -0.80", "N4 1.20 -1.37 -0.83", "F 0.86 1.10 -0.80", "F 0.54 -0.63 1.37", "H 2.07 -1.29 -0.32", "H 0.78 -2.26 -0.54", "Si 1.60 -1.58 -2.61", "H 2.90 1.78 -0.68", "H -1.74 -2.87 -0.68", "H -1.84 1.90 -1.17", "N -1.20 -3.71 -0.86", "N 3.84 1.47 -0.86", "H -4.47 -0.92 -1.16", "H 3.64 -3.60 -1.19", "Si 3.32 -3.27 -2.62", "H 0.98 -6.34 -1.17", "Si -0.21 -2.48 -3.80", "Si 2.52 0.27 -3.74", "Si -2.16 2.21 -2.58"]}, "run_times": ["the ground state of a slab in VASP, in PBEsol and then r²SCAN, with its answer to a field (93 atoms): 365 s on 16 vCPUs (AMD EPYC).", "the ground state of a slab in VASP, in PBEsol and then r²SCAN and then HSE06 (93 atoms): 660 s on 16 vCPUs (AMD EPYC).", "a core hole of a slab in VASP, in PBEsol and then r²SCAN, 4 runs (93 atoms): 224 to 314 s each on 16 vCPUs (AMD EPYC, Intel Xeon).", "a core hole of a slab in VASP, in PBEsol and then r²SCAN and then HSE06, 4 runs (93 atoms): 292 to 495 s each on 16 vCPUs (AMD EPYC, Intel Xeon)."]}